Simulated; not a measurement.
{"formula": "BaCaRu2Ge2", "space_group": "P4mm", "property": "band gap", "method": {"name": "HSE06, without phonons or spin–orbit coupling", "program": "dft", "known_error": "In our tests HSE06 closed several narrow gaps, of up to 0.3 eV, and an optical one of 0.75 eV. A zero can also be false where the real crystal has a lower symmetry."}, "structure": {"cell": {"a": 4.379, "c": 7.388}, "sites": [["Ba", "1a", 0, 0, 0], ["Ca", "1b", 0.5, 0.5, 0.388], ["Ru", "2c", 0.5, 0, 0.6609], ["Ge", "1a", 0, 0, 0.507], ["Ge", "1b", 0.5, 0.5, 0.8218]], "relaxed_in": "r²SCAN", "starting_structure": "a calculated one from the Open Quantum Materials Database"}, "values": {"band_gap_eV": 0.0}, "ground_state": {"method": "r²SCAN", "program": "dft", "energy_above_hull_meV_per_atom": 21, "band_gap_eV": 0.0, "magnetic_order": "none"}, "run_times": {"this_property": ["HSE06 single point with band energies (6 atoms, 108 k-points, bands at 6 k-points): 21 s on 16 vCPUs (AMD EPYC)."]}}